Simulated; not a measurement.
{"formula": "NaPdCl4", "space_group": "P2_1/c", "property": "refractive index and optical absorption", "method": {"name": "r²SCAN+rVV10 by independent particles, moved to HSE06's gap, without excitons, local fields, phonons or spin–orbit coupling", "program": "dft", "known_error": "We have no test on magnets, and in our tests on 54 other crystals with direct gaps over 1.2 eV, it missed the refractive index measured below the gap by 3% on average."}, "notes": ["The onsets share the error of HSE06's gap. In our one test on a magnet of a 4d or 5d metal HSE06's gap was about 2 eV wider than the measured one, and in 44 magnetic insulators of 3d metals it missed by 0.7 eV on average.", "The remaining notes are on the crystal's structure and ground state.", "Without a U, the gap in r²SCAN+rVV10 of a compound with moments on an open d shell can be several times too narrow.", "r²SCAN+rVV10 can choose the wrong magnetic order, or give one to a crystal that really has none."], "caution": "Some of these results are doubtful; see the notes after them.", "structure": {"cell": {"a": 6.701, "b": 3.73, "c": 11.39, "beta": 105.17}, "sites": [["Na", "2a", 0, 0, 0], ["Pd", "2d", 0.5, 0, 0.5], ["Cl", "4e", 0.1636, 0.0003, 0.375], ["Cl", "4e", 0.4133, 0.5455, 0.6223]], "relaxed_in": "r²SCAN+rVV10", "starting_structure": "a calculated one from the Alexandria database"}, "values": {"refractive_index_at_long_wavelengths": 2.2, "electronic_permittivity": 4.85, "refractive_index_at_589_nm": 3.23, "refractive_index_at_589_nm_by_polarisation": {"at 5° from a": 2.36, "nearly perpendicular to the ab plane": 2.75, "at 5° from b": 4.58}, "birefringence_at_long_wavelengths": 0.253, "birefringence_at_589_nm": 2.217, "abbe_number": null, "onset_of_direct_absorption_at_1_per_μm_eV": 2.02, "onset_above_band_gap_eV": 0.02, "onset_of_direct_absorption_at_10_per_μm_eV": 2.1, "direct_absorption_at_589_nm_per_μm": 14, "efficiency_of_an_ideal_solar_cell_0.5_μm_thick_by_direct_absorption_percent": 21.7}, "ground_state": {"method": "r²SCAN+rVV10", "program": "dft", "energy_above_hull_meV_per_atom": 39, "magnetic_order": "antiferromagnetic"}, "notes_on_the_results": {"notes": ["Every transition is moved up by 1.08 eV, which makes the least direct gap 2.01 eV, as in HSE06. That is also its band gap, to within 0.02 eV.", "The transition across r²SCAN+rVV10's least direct gap is forbidden or nearly so: its Kane energy 2|p|²/m is under 0.01 eV. The first transition at that point whose mean Kane energy is 1 eV or more lies 2.26 eV higher. But absorption is strong just above that gap, so the transition across the least direct gap doesn't describe the edge.", "Some polarisation reaches 1 per μm at 2.01 eV, and at 2.26 eV all of them do, a spread of 0.26 eV. The first polarisation lies at 21° from b and the last along a, 86° apart.", "Up to 9 eV, the mean ε₂, smoothed by 0.1 eV, has peaks of 2.9 at 2.1 eV, 5.2 at 3.6 eV and 5.0 at 5.1 eV.", "Light of 589 nm lies above the direct gap, so the index there is the real part of a complex one, which we haven't tested and which can change fast with the wavelength. The mean index doesn't rise from 656 nm to 486, where it is 2.53 and 2.48, so it has no Abbe number.", "The mean indices, the absorption, its onsets and the efficiency are from n and k averaged over the three principal polarisations, whose permittivities are the eigenvalues of the complex tensor. The electronic permittivity is the mean of those eigenvalues in the static limit, and so needn't be the mean index squared. At 589 nm the three polarisations have indices of 2.37, 2.74 and 4.58, and coefficients 4πk/λ of 0.76, 7.2 and 33 per μm. The onsets that are given for single polarisations are for linear ones, which needn't be these. Where the polarisations differ much, a real film or powder can be far from their mean, depending on its grains' size and orientation.", "Sunlight (AM1.5G) offers 14.7 mA/cm² above the band gap of 1.99 eV, of which a film 500 nm thick on a mirror, with no reflection at its front, absorbs 13.9. With only the radiative loss of a perfect absorber with that gap, a film's efficiency would be 21.7%. That is as uncertain as the absorption near the edge.", "The shift exceeds the gap that it corrects, so the strength of the absorption near the edge is uncertain. Where that absorption is strong, the index is uncertain too, even at long wavelengths. In a magnet one shift for all transitions is crude, and those within an ion's own shell, which colour many such crystals, are missing. Its magnetic order, with its orbitals, has less symmetry than the given structure, and so adds to any difference between polarisations. Domains, or warmth, would average that part out. Local fields would lower the index and the absorption most for light polarised perpendicular to its layers. In our tests on four layered semiconductors, that index less the one within the layers was 0.2 to 0.6 too high, so a large birefringence may be half the real one, and a small one many times too small or of the wrong sign."]}, "run_times": {"this_property": ["HSE06 single point with band energies (48 atoms, 6 k-points, bands at 11 k-points, spin-polarised): 4.0 min on 32 vCPUs (Intel Xeon).", "r²SCAN+rVV10 single point with independent-particle optics (48 atoms, 36 k-points, 463 bands, k·p interpolation between the k-points, spin-polarised): 2.5 min on 16 vCPUs (AMD EPYC).", "r²SCAN+rVV10 single point with independent-particle optics (48 atoms, 36 k-points, 1 k-point for the optics, 109 empty bands, spin-polarised): 2.1 min on 16 vCPUs (AMD EPYC).", "Together these used 3.4 vCPU-hours."]}}